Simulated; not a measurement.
{"formula": "Sc6Mg2Fe", "space_group": "Amm2", "property": "relaxed structure and formation energy", "method": {"name": "r²SCAN", "program": "dft", "known_error": "On magnetic metals in our tests, it missed measured formation enthalpies by 0.08 eV per atom and volumes by 2% on average. Its competing phases and elements may have used any of our builds. Put on one zero, their energies agreed within 0.13 meV per atom in nine of ten, but about one magnetic run in fifty ended in another state."}, "notes": ["A learned potential took the relaxation's first steps, and DFT finished it. No distortion of lower symmetry was looked for, except any that an order of spins or orbitals brings, so the crystal may be unstable against one.", "The hull is built from a list of measured and predicted phases of these elements, in the same method. Most of those were relaxed by a learned potential and then loosely by DFT, which in a few left the potential's cell as it was.", "In our tests the cohesive energies of 22 transition metals missed by 0.4 eV per atom on average, and a compound carries its elements' errors in proportion.", "The states at the Fermi level are averaged over about 0.1 eV.", "A label such as Sc1 counts that element's sites, in the structure's order.", "The formation energy is relative to hcp Sc (ferromagnetic in r²SCAN, unlike the real metal; the moments lower that metal by about 40 meV per Sc atom), hcp Mg and ferromagnetic bcc Fe.", "Our list of phases has no other structure of this formula, so none was compared.", "r²SCAN puts the magnetic metals Cr, Fe and Co too low in energy beside many of their compounds, so one that has been made can seem unstable, most of all where that element is among its competing phases. In our tests, the formation energies of CoSb, Co₂P, Zr₂Co, HfCo₂, FeGe, FeSi and Cr₃Si lay about 0.1 to 0.2 eV per atom above measured ones, but those of Pt's alloys with Cr or Fe (CrPt₃, FePt, FePt₃ and Fe₃Pt) lay about as far below.", "r²SCAN can give a metal moments that are too large, or that the real one lacks, and can choose the wrong order."], "structure": {"cell": {"a": 3.424, "b": 14.386, "c": 8.465}, "sites": [["Sc", "2a", 0, 0, 0], ["Sc", "2b", 0.5, 0, 0.3511], ["Sc", "4d", 0, 0.1152, 0.616], ["Sc", "4e", 0.5, 0.1813, 0.9253], ["Mg", "4d", 0, 0.1707, 0.242], ["Fe", "2b", 0.5, 0, 0.7624]], "relaxed_in": "r²SCAN", "before_relaxation": {"source": "a calculated one from the Alexandria database", "space_group": "Amm2", "cell": {"a": 3.392, "b": 14.337, "c": 8.397}, "sites": [["Sc", "2a", 0, 0, 0], ["Sc", "2b", 0.5, 0, 0.3624], ["Sc", "4d", 0, 0.1132, 0.6298], ["Sc", "4e", 0.5, 0.1819, 0.9356], ["Mg", "4d", 0, 0.1705, 0.252], ["Fe", "2b", 0.5, 0, 0.7708]]}}, "values": {"formation_energy_eV_per_atom": 0.051, "energy_above_hull_meV_per_atom": 98, "cohesive_energy_eV_per_atom": 3.53, "band_gap_eV": 0.0, "states_at_fermi_level_per_eV_per_atom": 0.93, "unenhanced_sommerfeld_coefficient_mJ_per_K2_per_mol_of_atoms": 2.18, "density_g_per_cm3": 2.98, "volume_Å3_per_atom": 23.16, "magnetic_order": "ferrimagnetic", "kind_of_order_is_decided_in_this_method": true, "net_moment_μB_per_formula_unit": 0.19, "dimensions_of_bonding": 3, "is_polar": true, "nearest_neighbours_Å": {"Sc–Fe": 2.64, "Sc–Mg": 3.13}, "neighbours": {"Sc1": "2 Fe at 2.64 Å (81° apart), 8 Sc (4 at 3.18, 2 at 3.42 and 2 at 3.43 Å) and 2 Mg at 3.20 Å", "Sc2": "4 Mg at 3.13 Å, 8 Sc (4 at 3.27, 2 at 3.42 and 2 at 3.43 Å) and 1 Fe at 3.48 Å", "Sc3": "2 Fe at 2.69 Å (79° apart), 2 Mg at 3.26 Å and 10 Sc at 3.27 to 3.76 Å", "Sc4": "1 Fe at 2.95 Å, 4 Mg (2 at 3.14 and 2 at 3.18 Å) and 8 Sc at 3.18 to 3.76 Å", "Mg": "9 Sc at 3.13 to 3.26 Å and 2 Mg at 3.42 Å", "Fe": "9 Sc (8 at 2.64 to 2.95 and 1 at 3.48 Å) and 2 Fe at 3.42 Å"}, "lowest_mixture_of_other_formulas": [{"formula": "Sc4Mg3", "space_group": "I4/mmm", "share_of_atoms": 0.518, "formation_energy_eV_per_atom": -0.036, "structure_is_from": "Alexandria"}, {"formula": "Sc", "share_of_atoms": 0.315}, {"formula": "ScFe2", "space_group": "Fd-3m", "share_of_atoms": 0.167, "formation_energy_eV_per_atom": -0.164, "structure_is_from": "the Materials Project"}], "energy_above_that_mixture_meV_per_atom": 98}, "run_times": {"relaxation_and_ground_state": ["The learned potential PET-OMat, first guess at the structure, which DFT may not use (9 atoms): 12 s on 4 vCPUs (AMD EPYC).", "r²SCAN single point, 7 runs (9 atoms): from 14 s (150 k-points, light settings) to 55 s (180 k-points, spin-polarised, light settings) on 4 vCPUs, summing to 4.7 min.", "r²SCAN single point, 15 runs (spin-polarised): from 27 s (9 atoms, 320 k-points, light settings) to 7.8 min (36 atoms, 80 k-points, light settings) on 16 vCPUs, summing to 24 min.", "r²SCAN relaxation, 2 runs (spin-polarised): 51 s (18 atoms, 96 k-points, 5 steps) and 62 s (9 atoms, 180 k-points, 6 steps) on 16 vCPUs.", "r²SCAN single point, 2 runs (9 atoms, 144 k-points, spin-polarised, light settings): 92 s to 6.4 min each on 4 vCPUs.", "r²SCAN single point with band energies (9 atoms, 540 k-points, bands at 187 k-points, spin-polarised): 63 s on 16 vCPUs (AMD EPYC).", "Together these used 8.0 vCPU-hours."]}}